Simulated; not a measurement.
{"formula": "Sc3Pd2", "space_group": "P4/mbm", "property": "optical response and colour of a metal", "method": {"name": "r²SCAN", "program": "dft", "known_error": "In our tests on 21 metals, its reflectance near 633 nm missed the measured one by 4 percentage points in the median, but by 19 to 28 in copper, TiN and AuAl₂, and in an earlier test by 38 in VN."}, "notes": ["The spectrum is that of independent particles, without local fields or spin–orbit coupling. The free electrons' damping isn't calculated, but taken as 0.1 eV. The transitions between bands are smeared by 0.1 eV, and their lifetimes, which would smooth peaks and dips, are left out.", "A reflectance is a flat surface's at normal incidence, and the colour is that of its mirror reflection in daylight. They and ε are means over polarisations. The film is free-standing and has that mean ε, and the sunlight is AM1.5G. The sphere is far smaller than the wavelength, and a value for a range is a mean over photon energy. The dip is the lowest clear local minimum from 390 to 750 nm, and its place is only rough.", "The lowest plasmon is taken as the first energy at which ε₁ rises through zero with an ε₂ under 2, or under 5 if that zero is sharp. The strongest peak of energy loss can lie far higher. Over 8 eV ε₁ often grazes zero, so the plasmon can be many eV wide, and another zero could have counted. Its energy hasn't been tested against measurement."], "structure": {"cell": {"a": 7.279, "c": 3.737}, "sites": [["Sc", "2a", 0, 0, 0], ["Sc", "4h", 0.1626, 0.6626, 0.5], ["Pd", "4g", 0.363, 0.863, 0]], "relaxed_in": "r²SCAN", "starting_structure": "a calculated one from the Alexandria database"}, "values": {"unscreened_plasma_energy_of_free_electrons_eV": 2.53, "least_unscreened_plasma_energy_over_polarisations_eV": 2.17, "polarisation_of_plasmon_and_onset": "along c", "lowest_plasmon_eV": 10.85, "interband_onset_eV": null, "reflectance_percent": {"450 nm": 37, "550 nm": 52, "633 nm": 59, "650 nm": 60}, "permittivity_at_633_nm": {"ε1": -6.3, "ε2": 13}, "dip_in_reflectance": {"wavelength_nm": 430, "reflectance_percent": 35}, "interband_ε2": {"0.5 eV": 110, "0.75 eV": 59, "1 eV": 36, "1.25 eV": 33, "1.5 eV": 22, "2 eV": 12, "3 eV": 8.9, "5 eV": 8.8}, "plasmonic_quality_−ε1/ε2_at_633_nm": 0.48, "colour_CIELAB": {"L*": 77, "a*": 1, "b*": 16, "C*": 16}, "sunlight_absorbed_by_an_opaque_piece_percent": 41, "daylight_through_a_10_nm_film_percent": 38, "width_of_hyperbolic_range_eV": 0.0, "absorption_of_a_small_sphere_in_water_um2_per_um3": {"400 to 700 nm": 23, "700 to 1350 nm": 5.4}, "mean_interband_ε2_from_800_to_2500_nm": 46}, "ground_state": {"method": "r²SCAN", "program": "dft", "energy_above_hull_meV_per_atom": 56, "magnetic_order": "none"}, "notes_on_the_results": {"notes": ["The free electrons' plasma energy is 2.53 eV (2.2 across c and 3.1 along c). The plasmon is given for light polarised along c, where the crystal conducts best. That polarisation's ε₁ first rises through zero at 2.77 eV, but with an ε₂ of 7.4 that is too damped to count as a plasmon. The lowest zero that is sharp, or has little loss, is the plasmon at 10.85 eV.", "Up to 8 eV, the mean ε₂ of the transitions between bands has a local peak of 12 at 4.1 eV. For light polarised along c, the ε₂ of the transitions between bands is already over 1 at 0.3 eV, the lowest energy that is looked at, so no onset is given. A clear window, in which it stays under 1 just above the plasmon, is looked for only where the plasmon lies under 5 eV.", "Between 0.5 and 5 eV, a small sphere of it in water absorbs with its most prominent peak at 2.51 eV, where its cross-section for each volume is 29 μm² per μm³ and ε is −2.1 + 8.7i for the polarisation that absorbs most. By 5 eV that cross-section has risen further, to 61. The sphere's plasmon needs ε₁ near −3.5 and a small ε₂.", "From 2.56 eV to 2.76 eV, ε₁ is negative for one polarisation and positive for another, and that is the widest of several such stretches. But to count as hyperbolic it has to be larger in size than ε₂ in both, and no such range is 0.05 eV wide. Within that stretch it comes nearest at 2.67 eV, where ε is 1.0 + 8.4i across c and −0.97 + 7.9i along c."]}, "run_times": {"this_property": ["r²SCAN single point with independent-particle optics (10 atoms, 300 k-points, 150-point k-mesh for the optics, 179 bands, k·p interpolation between the k-points): 1.8 min on 4 vCPUs (Intel Xeon)."]}}